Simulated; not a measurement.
{"formula": "Ni3S2", "space_group": "R32", "property": "relaxed structure and ground state", "method": {"name": "PBE0", "program": "dft", "in_general": "The crystal is relaxed with density functional theory in a plane-wave PAW code, using PBE0, a hybrid functional with a quarter of exact exchange, with spin. DFT starts from a learned potential's guess (PET-MAD or PET-OMat) where that lies near the starting structure, and from the starting structure too where the guess goes far. A few collinear magnetic orders are tried wherever a moment survives, and the relaxation keeps the starting symmetry unless such an order lowers it. All this is at 0 K, for perfectly ordered crystals, without zero-point energy, spin–orbit coupling, a Hubbard U or long-range dispersion forces. Here r²SCAN relaxes each crystal first and searches its magnetic orders. PBE0 then relaxes it again on a coarser k-mesh, and its energy is corrected to the usual mesh by the change that r²SCAN shows between the two. In HSE06, where we tested it, that leaves an error of about 2 meV per atom in an insulator, and up to 20 in a metal. Where both functionals give a crystal no moments and a gap of over 0.15 eV, and r²SCAN shows that the coarser mesh displaces its structure, that is corrected in the same way.", "caveats": ["Elemental Ni's magnetic order and energy are in doubt, since its d orbitals have several states. In our tests in HSE06, a ferromagnet of lower symmetry lay 0.05 eV per atom below the cubic one that was compared."]}, "notes": ["PBE0 began from r²SCAN's result, and ran on a coarser k-mesh. Its energy is corrected to the usual mesh by the change that r²SCAN shows between the two, which in a metal leaves it uncertain by 5 to 20 meV per atom.", "Elemental Ni's magnetic order and energy are in doubt, since its d orbitals have several states. In our tests in HSE06, a ferromagnet of lower symmetry lay 0.05 eV per atom below the cubic one that was compared."], "values": {"volume_Å3_per_atom": 13.07, "density_g_per_cm3": 6.1, "formation_energy_eV_per_atom": -0.368, "band_gap_eV": 0.0, "magnetic_order": "none"}, "structure": {"cell": {"a": 5.671, "c": 7.04}, "sites": [["Ni", "9d", 0.7454, 0, 0], ["S", "6c", 0, 0, 0.2404]], "relaxed_in": "PBE0", "starting_structure": "a measured one from the Crystallography Open Database", "before_relaxation": {"space_group": "R32", "cell": {"a": 5.746, "c": 7.135}, "sites": [["Ni", "9d", 0.747, 0, 0], ["S", "6c", 0, 0, 0.245]]}}, "measured": ["Measured at an unlisted temperature: a = 5.746 Å and c = 7.135 Å (Fleet, American Mineralogist 62, 341, 1977; COD 9000564). The relaxed volume is 3.9% smaller. In the measured cell, the relaxed fractional coordinates put every atom within 0.04 Å of its measured place."], "notes_on_the_results": {"notes": ["Relaxed Ni₃S₂: space group R32, 5 atoms in the primitive cell, 13.07 Å³ per atom, 6.10 g/cm³", "Neighbours: Ni has 4 S (2 at 2.22 and 2 at 2.25 Å) and 4 Ni (2 at 2.47 and 2 at 2.50 Å). S has 6 Ni (3 at 2.22 and 3 at 2.25 Å).", "Formation energy: −0.368 eV per atom, from fcc Ni (space group Fm-3m, antiferromagnetic in the lowest state that our search found in PBE0, unlike the real metal) and orthorhombic S₈ (space group Fddd).", "Magnetism: no moments. No lower state with moments came from a search in r²SCAN, or from a start with high spins in PBE0. PBE0 wasn't started with opposed spins, with which it often opens a gap in a salt whose d levels are partly filled. So such a state may lie lower.", "r²SCAN had relaxed the crystal to 13.13 Å³ per atom.", "Band gap (PBE0): none, so it is a metal."]}, "run_times": {"this_calculation": ["The learned potential PET-OMat, first guess at the structure, which DFT may not use (5 atoms): 16 s on 4 vCPUs (Intel Xeon).", "r²SCAN single point, 7 runs (5 atoms): from 3 s (6×6×6 k-mesh) to 8 s (128 k-points, spin-polarised) on 4 vCPUs (AMD EPYC), summing to 39 s.", "r²SCAN relaxation (5 atoms, 9×9×9 k-mesh, 7 steps): 9 s on 4 vCPUs (AMD EPYC).", "r²SCAN+U single point, 12 runs: from 4 s (5 atoms, 500 k-points, light settings) to 22 s (10 atoms, 216 k-points, spin-polarised, light settings) on 4 vCPUs (AMD EPYC), summing to 1.8 min.", "r²SCAN+U single point, 2 runs (10 atoms, spin-polarised): 16 s (250 k-points, light settings) and 20 s (9×9×9 k-mesh) on 16 vCPUs.", "r²SCAN+U single point (10 atoms, 6×6×6 k-mesh, spin-polarised, light settings): 69 s on 4 vCPUs (AMD EPYC).", "r²SCAN+U search for the lowest filling of the orbitals (10 atoms, 25 k-points, spin-polarised, light settings): 30 s on 4 vCPUs (AMD EPYC).", "PBE0 single point, 4 runs (5 atoms, 6×6×6 k-mesh): from 42 s to 2.6 min (spin-polarised) on 16 vCPUs, summing to 4.9 min.", "PBEsol+U single point (5 atoms, 50 k-points, spin-polarised): 4 s on 4 vCPUs (AMD EPYC).", "PBE0 relaxation (5 atoms, 6×6×6 k-mesh, 5 steps): 71 s on 16 vCPUs (AMD EPYC).", "Together these used 2.1 vCPU-hours."]}}